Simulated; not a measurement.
{"formula": "Nb2O5", "space_group": "I4/mmm", "property": "lattice thermal conductivity", "of": {"temperature_K": 300}, "method": {"name": "harmonic phonons by finite displacements in r²SCAN", "program": "Our DFT code for the forces and phonopy 4.13 for the interpolation, with our own scripts for the force constants and sums", "known_error": "In our tests of r²SCAN, 11 of 136 crystals with a measured structure had an imaginary mode, and in 7 crystals whose lowest mode was at 20i to 73i cm⁻¹, VASP's lay within 9 cm⁻¹ of it."}, "notes": ["The remaining notes are on the crystal's structure and ground state.", "A real form can lie above another if it is made at high pressure or temperature. DFT can also misrank two forms, as r²SCAN puts rutile above anatase, and hcp Co above bcc.", "The gap in r²SCAN is typically 20 to 30% too narrow, by our tests."], "caution": "Some of these results are doubtful; see the notes after them.", "structure": {"cell": {"a": 20.457, "c": 3.802}, "sites": [["Nb", "8i", 0.1313, 0, 0], ["Nb", "8i", 0.4003, 0, 0], ["Nb", "16l", 0.1351, 0.2662, 0], ["O", "8h", 0.0698, 0.0698, 0], ["O", "8h", 0.2061, 0.2061, 0], ["O", "8j", 0.0665, 0.5, 0], ["O", "8j", 0.3554, 0.5, 0], ["O", "16l", 0.0693, 0.2099, 0], ["O", "16l", 0.0687, 0.3475, 0], ["O", "16l", 0.2104, 0.3513, 0]], "relaxed_in": "r²SCAN", "starting_structure": "a calculated one from the Materials Project"}, "values": {"conductivity_W_per_m_K": null}, "ground_state": {"method": "r²SCAN", "program": "our DFT code", "energy_above_hull_meV_per_atom": 16, "magnetic_order": "none"}, "notes_on_the_results": {"notes": ["No conductivity was calculated, since the Boltzmann equation needs every phonon to be real.", "There are imaginary modes at 3 of the 4 wavevectors that were calculated. The lowest calculated mode is 85i cm⁻¹ at Γ. It has 81% of its kinetic energy on Nb and 19% on O, and moves the atoms mostly along c. Nb moves furthest. So the crystal would distort at 0 K, unless zero-point motion prevents it. Heat can make such a structure stable, which harmonic phonons can't show.", "The remaining notes are on the crystal's structure and ground state.", "The crystal lies 16 meV per atom above another structure of this formula, a measured one (COD 1528678) in space group C2/c."]}, "run_times": {"this_property": ["Our DFT code, r²SCAN single point, 116 runs: from 24 s (56 atoms, 40 k-points) to 3.3 min (112 atoms, 20 k-points) on 16 vCPUs, summing to 2.9 h.", "Our DFT code, r²SCAN DFPT permittivity and Born charges with their ground state (56 atoms, 20 k-points, further k-points of its own for the field's response): 78 s on 16 vCPUs (AMD EPYC).", "phonopy, phonon spectrum and thermal properties from given force constants (56 atoms): 20 s on 4 vCPUs (AMD EPYC).", "phonopy, phonon density of states from given force constants (56 atoms): 7 s on 4 vCPUs (AMD EPYC).", "Together these used 47 vCPU-hours."]}}